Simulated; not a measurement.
{"formula": "TbDySi2O7", "space_group": "C2", "property": "Bader charges", "method": {"name": "r²SCAN, with Bader's analysis of the density", "program": "our DFT code", "known_error": "In our tests on ten compounds of lanthanides with 4f in the core, our DFT code's charge on the lanthanide was 0.03 to 0.08 e higher than VASP's, and no other element's differed by more."}, "notes": ["Sites are numbered by element in the order of the structure's list, and are given only where an element's atoms differ by 0.05 e or more.", "A Bader charge is not an oxidation state: in a salt it's usually smaller, and in an alloy it also counts how the atoms share the space.", "Our own script averages the atoms' charges, and gives any maximum of the density on a bond between two like atoms of a non-metal or metalloid to those atoms.", "The remaining notes are on the crystal's structure and ground state.", "Tb and Dy are calculated as trivalent, with their 4f electrons held in the core, so those moments and levels are left out. Their PAW files are pslibrary's, regenerated with an added f projector that was set by agreement with VASP.", "Tb's filled 4f level can really lie above the anions' bands, and narrow the gap greatly.", "The gap in r²SCAN is usually too narrow, unless a real 4f level lies inside it."], "values": {"mean_charges_e": {"Tb": 2.27, "Dy": 2.27, "Si": 3.33, "O": -1.6}, "charges_of_unlike_sites_e": {"O1": -1.72, "O2": -1.58, "O3": -1.58, "O4": -1.58}, "mean_basin_volumes_Å3": {"Tb": 14.5, "Dy": 14.1, "Si": 2.8, "O": 15.7}}, "structure": {"cell": {"a": 6.895, "b": 9.001, "c": 4.736, "beta": 101.68}, "sites": [["Tb", "2a", 0, 0, 0], ["Dy", "2a", 0, 0.3879, 0], ["Si", "4c", 0.2181, 0.6951, 0.4135], ["O", "2b", 0, 0.6992, 0.5], ["O", "4c", 0.1205, 0.1947, 0.2856], ["O", "4c", 0.2342, 0.5458, 0.224], ["O", "4c", 0.2386, 0.8431, 0.2226]], "relaxed_in": "r²SCAN", "starting_structure": "a calculated one from the Alexandria database"}, "ground_state": {"method": "r²SCAN", "program": "our DFT code", "energy_above_hull_meV_per_atom": 2, "magnetic_order_without_4f_moments": "none"}, "run_times": {"this_property": ["Our DFT code, r²SCAN single point with Bader charges (11 atoms, 288 k-points): 42 s on 4 vCPUs (Intel Xeon)."]}}